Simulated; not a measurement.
{"formula": "Rb4Pu3HfS8", "space_group": "R-3m", "property": "electric field gradients and quadrupole couplings", "method": {"name": "r²SCAN+rVV10", "program": "dft", "known_error": "In our tests on 74 crystals, none a known magnet or with a U, 83 quadrupole couplings lay typically 10% from the measured ones, but small ones can be far off, and in four salts with nearly degenerate d orbitals Fe's Mössbauer splittings were mostly 1.6 to 3 times too large."}, "notes": ["The gradients are for atoms at rest. Vzz is the tensor's principal value of largest size. A coupling is the size of eQVzz/h, for the isotope's tabulated quadrupole moment Q (Stone, IAEA, INDC(NDS)-0833, 2021). A site's number counts its element's sites in the structure's order.", "Spin–orbit coupling is left out, which can move the gradients at and beside Pu and Hf. In our tests it moved some heavy elements' by next to nothing, and Bi's in Bi₂Se₃ by over half.", "The gradients are those of the magnetic state, whose order, uneven filling of the orbitals or slight distortion can give a site a gradient or an asymmetry that the structure's symmetry forbids. Where it makes a site's atoms differ, the largest is given. An NQR line leaves out the hyperfine field of that order, which would split it.", "The remaining notes are on the crystal's structure and ground state.", "A partly filled 5f shell has several states in r²SCAN, and a calculation can end in one that is up to 0.1 eV per atom above the lowest, with another gap and another ranking of the magnetic orders. In our tests, r²SCAN's volumes for metals with moments on plutonium ran from 6% too small to 10% too large.", "The ground state's moments on plutonium are the spins alone, without the orbital moments that spin–orbit coupling brings. The real moments on plutonium, and their order, may be quite different, and in many such metals they vanish.", "DFT can miss strong correlation in the 5f bands of plutonium, so the real states at the Fermi level may be quite different.", "r²SCAN+rVV10 can give a metal moments that are too large, or that the real one lacks, and can choose the wrong order."], "caution": "Some of these results are doubtful; see the notes after them.", "values": {"sites": {"Rb1": {"Vzz_1e21_V_per_m2": -4.76, "asymmetry": 0.0, "Vzz_axis": "along c", "isotope": "87Rb", "quadrupole_coupling_size_MHz": 15.4, "highest_NQR_line_MHz": 7.68}, "Rb2": {"Vzz_1e21_V_per_m2": -7.21, "asymmetry": 0.38, "Vzz_axis": "along c", "isotope": "87Rb", "quadrupole_coupling_size_MHz": 23.3, "highest_NQR_line_MHz": 11.9}, "Pu": {"Vzz_1e21_V_per_m2": null}, "Hf": {"Vzz_1e21_V_per_m2": 0.47, "asymmetry": 0.0, "isotope": "177Hf", "quadrupole_coupling_size_MHz": 37.9, "highest_NQR_line_MHz": 8.13}, "S1": {"Vzz_1e21_V_per_m2": 0.54, "asymmetry": 0.0, "isotope": "33S", "quadrupole_coupling_size_MHz": 0.901, "highest_NQR_line_MHz": 0.45}, "S2": {"Vzz_1e21_V_per_m2": 2.89, "asymmetry": 0.19, "isotope": "33S", "quadrupole_coupling_size_MHz": 4.86, "highest_NQR_line_MHz": 2.44}}}, "structure": {"cell": {"a": 8.142, "c": 22.721}, "sites": [["Rb", "3a", 0, 0, 0], ["Rb", "9e", 0.5, 0, 0], ["Pu", "9d", 0.5, 0, 0.5], ["Hf", "3b", 0, 0, 0.5], ["S", "6c", 0, 0, 0.2337], ["S", "18h", 0.154, 0.846, 0.5633]], "relaxed_in": "r²SCAN+rVV10", "starting_structure": "a calculated one from the Alexandria database"}, "ground_state": {"method": "r²SCAN+rVV10", "program": "dft", "energy_above_hull_meV_per_atom": 16, "magnetic_order": "ferromagnetic", "kind_of_order_is_decided_in_this_method": false}, "notes_on_the_results": {"notes": ["In 10²¹ V/m², Vzz comes out as +21.8 (asymmetry 0.26) at Pu. That isn't given as a value, since the f shell may be partly filled, and this calculation can't be relied on for which of its orbitals are filled.", "At Hf, S1 and S2, a coarser mesh of k-points may change the gradient by up to a quarter, or by 0.04 × 10²¹ V/m² where it is small.", "The remaining notes are on the crystal's structure and ground state.", "The magnetic order is undecided, since the lowest states are too close to rank with confidence.", "Spin–orbit coupling takes the ground state's density of states at the Fermi level from 0.53 to 0.79 per eV per atom. So large a change may come from a sharp peak, and is then unreliable."]}, "run_times": {"this_property": ["r²SCAN+rVV10 single point with electric field gradients, 2 runs (16 atoms, spin-polarised): 94 s (6×6×6 k-mesh) and 1.9 min (448 k-points) on 16 vCPUs (Intel Xeon)."]}}